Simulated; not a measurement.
{"property": "binding of a point defect to a dislocation", "host": "ZnSe", "host_structure": "zinc-blende", "dislocation": "perfect screw dislocation", "burgers_vector": "1/2⟨110⟩, 4.01 Å long", "line": "⟨110⟩", "form": "another bonding, which relaxed from the start 'glide set, reconstructed with a double period'", "defect": "Cu in place of Zn", "series": ["Substitutes for Zn, and its vacancy, at the perfect screw dislocation (glide set) in ZnSe, by defect", "Cu in place of Zn at the dislocations of ZnSe, by dislocation"], "definition": "The defect's energy in the perfect crystal less that at its best place found at the core, each over the same cell without it, so that a positive value means attraction. The defect is defined by the atoms added and removed, and may take any shape. The main value has the Fermi level at the middle of each method's own gap, and on each side the charge that HSE06 makes stable there, among those found. The cores' own bands keep their filling.", "cell": "A periodic cell of 576 atoms, 16.0 Å long along the line, has two straight dislocations of opposite sign. Each lies 20 Å from the nearest other, and the cell was strained to cancel its mean stress, except along the line. They were begun undissociated, and the cell is too small for widely split partials. One dislocation takes the defect.", "method": "Plane-wave PAW DFT in our DFT code, at 0 K, with no vibrations or spin–orbit coupling. Every run has a cutoff of 330 eV (the middle of its fade, and below the program's default for many elements), with our DFT code's larger frozen core for Se, and Gaussian smearing of 0.01 eV. r²SCAN relaxed the structures, at its own lattice. The values in HSE06 and a dielectric-dependent r²SCAN hybrid (15.6% exact exchange, which is 1/ε∞ in r²SCAN) are single points on those. Each supercell's energy follows our DFT code's search for lower electronic states, magnetic ones included. The reference is a perfect supercell of 576 atoms with the same length along the line. Forces are under 0.02 eV/Å, at the k-point (¼, ¼, ¼). Charged cells have Kumagai and Oba's correction, with r²SCAN's static permittivity (a mean of 9.5), and the two cells are aligned by the potential at the atoms farthest from the cores. A charge counts only where our own test finds its carriers bound to the defect, and not spread through the cell or along a core. A carrier that only a hybrid's own relaxation would trap is missed.", "search": "At the core the learned potential PET-MAD made 56 relaxations, from unlike sites and from random leaps. At each charge of the main search another learned potential relaxed 36 starts. DFT relaxed 19 structures: the lowest of those and some sites picked for their strain or bonding, and at other charges its own lowest. The perfect crystal was searched likewise, with 7 in DFT.", "known_errors": "This kind of calculation missed its small check against measurements. In Si, r²SCAN binds neutral O 44% and neutral B 90% more strongly than measured, and neutral Au 53% more weakly, though measurements average over sites. A weaker check of sites, mostly against images of nitride alloys, passed with 9 of 10: in eight cases in GaN, AlN and diamond (four from one experiment) r²SCAN puts the solute on the observed side of the core, as its size alone would, and in GaN it picks the dislocation that gathers more Al, but not the one that gathers more Mg. Binding energies in other hosts, and the charge levels, are unchecked. In 15 repeats, a cell with 1.8 times the atoms changed r²SCAN's binding by 0.025 eV (3%) on average, and by up to 0.08 eV (20%) for a charged dopant in GaAs. In 5, a longer line changed it by 0.016 eV (1%) on average. In 29 random cases, two searches from different seeds, one twice as wide and neither with exchanges of atoms, gave main values within 0.05 eV in 25. For a vacancy and an interstitial in SiC they differed by 0.6 and 0.7 eV (19 and 66%). In 6 cases the energy at some charge differed by over 0.1 eV, so the other charges and the levels are less sure. On 67 bindings in 14 semiconductors, r²SCAN in VASP differed by 0.024 eV (2%) on average, and at most by 0.18 eV (43%), for Cu in InP. That leaves out five in which VASP ended in another spin state, and those in which it gave no value. In 58 tests of r²SCAN, PBEsol and RPBE on small cells, these settings gave forces within 0.5% of those at 600 eV with the default cores.", "charge": {"at_the_core": -1, "in_the_perfect_crystal": -1}, "binding_energy_eV": {"r²SCAN": 0.24, "HSE06": 0.27, "dielectric-dependent r²SCAN hybrid": 0.25}, "agreement": "All find attraction. They span 0.03 eV, or 12% of their mean size.", "by_charge": {"+3": {"r²SCAN at the core": "not calculated", "r²SCAN in the perfect crystal": "leaves holes in a band"}, "+2": {"r²SCAN at the core": "4 Se at 2.39–2.86 Å, 1.0 μB, but not stable while the clean core is neutral, so the core itself may hold these carriers", "r²SCAN in the perfect crystal": "not calculated"}, "+1": {"r²SCAN at the core": "4 Se at 2.43–2.49 Å, 0.0 μB, and metastable, as freeing carriers to a band gains 0.05 eV", "r²SCAN in the perfect crystal": "4 Se at 2.40–2.42 Å, 2.0 μB"}, "0": {"r²SCAN at the core": "3 Se at 2.30–2.33 Å, 1.0 μB", "r²SCAN in the perfect crystal": "4 Se at 2.41 Å, 1.0 μB", "binding_eV": {"r²SCAN": 0.41, "HSE06": 0.46}}, "−1": {"r²SCAN at the core": "3 Se at 2.31–2.33 Å, 0.0 μB", "r²SCAN in the perfect crystal": "4 Se at 2.41 Å, 0.0 μB", "binding_eV": {"r²SCAN": 0.24, "HSE06": 0.27}}}, "charge_levels": {"about": "Transitions between the charges that count, in eV above the perfect crystal's valence edge, so with no shallow, hydrogen-like ones. HSE06 has only the charges that r²SCAN makes stable, or nearly so, in or near its gap, at the core or in the crystal. The core's are given only within the window in which the clean core stays neutral, as judged by the clean array's bands and by opening or forming a bond to trap two carriers, with like trials of one. Here it's narrowed by a deeper trap, which separate runs found by relaxing a guest's charged form without the guest.", "r²SCAN": {"crystal's_gap": 1.88, "in_the_perfect_crystal": {"0/−1": 0.48}, "window": [0.12, 1.77], "at_the_core": {"0/−1": 0.66}, "binding_eV_with_the_Fermi_level_at_the_window's_ends": [0.41, 0.24]}, "HSE06": {"crystal's_gap": 2.42, "in_the_perfect_crystal": {"0/−1": 0.64}, "window": [0.4, 2.31], "at_the_core": {"+1/0": 0.47, "0/−1": 0.83}, "binding_eV_with_the_Fermi_level_at_the_window's_ends": [0.53, 0.27]}}, "by_place": {"about": "r²SCAN's binding at each unlike place that it relaxed, with the charge −1 there and in the perfect crystal.", "columns": ["x from the core's middle (Å)", "y", "the clean site's volume (% over the crystal's)", "nearest atoms", "binding (eV)"], "rows": [[-1.3, 0.5, 11.8, "3 Se at 2.31–2.33 Å", 0.24], [-4.3, 0.2, -1.2, "4 Se at 2.40–2.45 Å", 0.2], [-2.1, 3.5, -1.8, "4 Se at 2.40–2.45 Å", 0.13], [2.7, 0.1, 0.1, "4 Se at 2.44–2.60 Å", 0.11], [9.9, -9.7, 0.2, "4 Se at 2.41 Å", 0.0, "between the dislocations"]]}, "structures_in_r²SCAN": {"about": "Of the main states. Atoms are given in Å from the guest, with z along the line, and at the core y normal to {111}. The crystal's nearest neighbours are 2.45 Å apart. A Löwdin charge depends on its basis, and suits only a comparison of the two places.", "clean_core": {"period_ang": 4.01, "in_8.01_ang_of_line": {"rings_of_3_4_5_or_7_atoms": {}, "atoms_without_their_four_usual_neighbours": {"Se bonded to 3 Zn": 2, "Zn bonded to 3 Se": 2}}, "shortest_and_longest_bonds_ang": {"Zn–Se": [2.31, 2.59]}, "least_and_greatest_bond_angle_deg": [86, 135]}, "at_the_core": {"ang_from_the_core's_middle": 1.4, "clean_site's_Voronoi_volume_percent_over_the_crystal's": 11.8, "clean_site's_neighbours": {"Se": 3}, "electron's_potential_energy_at_the_clean_site_over_the_far_atoms'_eV": -0.21, "nearest_atoms": "3 Se at 2.31–2.33 Å", "ang_off_its_site": 0.27, "host_atoms_that_moved_over_0.3_bonds": 1, "Lowdin_charge_e": 0.59, "moment_added_to_the_cell_muB": 0.0, "charge_correction_eV": 0.08, "atoms": ["Cu 0.00 0.00 0.00", "Se -1.91 -1.14 0.63", "Se 1.80 -1.14 -0.90", "Se 0.32 2.29 -0.25", "Zn 0.56 -0.37 -3.08", "Zn -3.03 -0.31 -1.41", "Zn -0.86 3.02 1.77", "Zn -0.85 3.04 -2.22", "Se 1.98 -1.22 3.14", "Zn 3.90 -0.42 0.22", "Se -1.79 -1.12 -3.34", "Zn -3.10 -0.28 2.51", "Zn 2.66 2.88 -0.84", "Zn 1.79 -3.55 -0.67", "Zn -1.72 -3.56 0.96", "Zn 0.17 -0.13 4.06", "Se -3.13 2.14 -1.91", "Se -3.14 2.16 2.09", "Se 0.32 2.25 3.78"]}, "in_the_perfect_crystal": {"nearest_atoms": "4 Se at 2.41 Å", "ang_off_its_site": 0.0, "host_atoms_that_moved_over_0.3_bonds": 0, "Lowdin_charge_e": 0.65, "moment_added_to_the_cell_muB": 0.0, "charge_correction_eV": 0.08, "atoms": ["Cu 0.00 0.00 0.00", "Se -2.27 -0.80 0.00", "Se 0.00 2.41 0.00", "Se 1.14 -0.80 -1.96", "Se 1.14 -0.80 1.97", "Zn -3.44 -0.02 -1.96", "Zn -1.13 3.25 -1.96", "Zn -3.44 -0.02 1.96", "Zn 0.03 -0.02 -3.96", "Zn -2.31 -3.22 0.00", "Zn -1.13 3.25 1.96", "Zn 2.26 3.26 0.00", "Zn 1.16 -3.22 -2.01", "Zn 0.03 -0.02 3.97", "Zn 3.42 -0.02 -2.01", "Zn 1.16 -3.22 2.01", "Zn 3.42 -0.02 2.01"]}}, "run_times": ["r²SCAN relaxation of the host alone in the dipole's cell, with a search for lower electronic states, in our DFT code (576 atoms): 44 s on one H100.", "a search of a defect's sites and shapes, with the learned potential PET-MAD, 2 runs (576 atoms): 171 to 188 s each on 16 vCPUs (AMD EPYC).", "r²SCAN relaxation of the defect in the dipole's cell, with a search for lower electronic states, in our DFT code, 19 runs (576 atoms): 60 to 216 s each on one H100.", "relaxations with a learned potential, and not DFT, 8 runs (576 atoms): 2 to 10 s each on one shared H100.", "r²SCAN relaxation of the host after the guest has left, in the dipole's cell, with a search for lower electronic states, in our DFT code, 5 runs (576 atoms): 44 to 64 s each on one H100.", "HSE06 single point of the defect in the dipole's cell, with a search for lower electronic states, in our DFT code, 6 runs (576 atoms): 123 to 179 s each on one H100.", "HSE06 single point of the host alone in the dipole's cell, with a search for lower electronic states, in our DFT code (576 atoms): 98 s on one H100.", "r²SCAN relaxation of carriers that the clean core traps, in the dipole's cell, with a search for lower electronic states, in our DFT code, 8 runs (576 atoms): 47 to 140 s each on one H100.", "dielectric-dependent r²SCAN hybrid single point of the defect in the dipole's cell, with a search for lower electronic states, in our DFT code (576 atoms): 150 s on one H100.", "dielectric-dependent r²SCAN hybrid single point of the host alone in the dipole's cell, with a search for lower electronic states, in our DFT code (576 atoms): 144 s on one H100.", "r²SCAN relaxation of the host alone in the perfect supercell, with a search for lower electronic states, in our DFT code (576 atoms): 46 s on one H100.", "r²SCAN relaxation of the defect in the perfect supercell, with a search for lower electronic states, in our DFT code, 7 runs (576 atoms): 55 to 300 s each on one H100.", "HSE06 single point of the defect in the perfect supercell, with a search for lower electronic states, in our DFT code, 3 runs (576 atoms): 122 to 579 s each on one H100.", "HSE06 single point of the host alone in the perfect supercell, with a search for lower electronic states, in our DFT code (576 atoms): 96 s on one H100.", "dielectric-dependent r²SCAN hybrid single point of the defect in the perfect supercell, with a search for lower electronic states, in our DFT code (576 atoms): 153 s on one H100.", "dielectric-dependent r²SCAN hybrid single point of the host alone in the perfect supercell, with a search for lower electronic states, in our DFT code (576 atoms): 143 s on one H100."]}